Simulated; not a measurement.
{"formula": "Sr2CuGaO3S", "space_group": "P4/nmm", "property": "point defect", "of": {"defect": "O vacancy", "site": ["O", "4f", 0.75, 0.25, 0.2884]}, "method": {"name": "r²SCAN supercell at one k-point, searched from several starting structures in PBEsol, corrected for its size, and set against HSE06's band edges", "program": "VASP 6.6.1, with our DFT code for the band edges and the permittivity, and pydefect 0.10.1 for the correction", "known_error": "Seven anion vacancies' levels were 0.6 eV from measured ones on average; formation energies were 0.5 eV off for Schottky and Frenkel pairs, nearly all in halides, and a like calculation of neutral oxygen vacancies was 0.8 eV off."}, "notes": ["O₂ is taken as no richer than at 1000 K and 1 bar, and all else is at 0 K.", "The remaining notes are on the crystal's structure and ground state.", "r²SCAN puts Cu's and Ag's filled d levels too high, so such a compound's gap is typically 0.8 to 1.5 eV too narrow, and can close."], "caution": "Some of these results are doubtful; see the notes after them.", "structure": {"origin_choice": 2, "cell": {"a": 3.858, "c": 15.749}, "sites": [["Sr", "2c", 0.25, 0.25, 0.1843], ["Sr", "2c", 0.25, 0.25, 0.4133], ["Cu", "2a", 0.75, 0.25, 0], ["Ga", "2c", 0.25, 0.25, 0.6884], ["O", "2c", 0.25, 0.25, 0.5693], ["O", "4f", 0.75, 0.25, 0.2884], ["S", "2c", 0.25, 0.25, 0.9099]], "relaxed_in": "r²SCAN", "starting_structure": "a calculated one from the Materials Project"}, "values": {"host_band_gap_eV": 2.06, "stable_charges": [2, 1, 0], "further_charges_may_be_stable": true, "transition_levels": [{"charges": "+2/+1", "above_valence_band_eV": 0.94, "below_conduction_band_eV": 1.13}, {"charges": "+1/0", "above_valence_band_eV": 1.01, "below_conduction_band_eV": 1.05}], "formation_energy_with_fermi_level_at_valence_band_top_eV": {"+2": 0.72, "+1": 1.65, "0": 2.66}, "formation_energy_with_fermi_level_in_mid_gap_eV": 2.66, "growth_for_these_energies": {"favours_the_defect": "most", "chemical_potentials_from_elements_at_0_K_eV": {"O": -2.4}, "in_equilibrium_with": ["the phases into which the crystal would decompose, in its place", "solid SrS from the Materials Project", "solid SrSO₄ from the Materials Project"]}, "unpaired_electrons": {"+2": 0, "+1": 1, "0": 0}, "capture_of_a_carrier": {"charge_before": 1, "captures": "electron", "zero_phonon_line_eV": 1.05, "relaxation_energy_eV": 0.67, "mean_phonon_energy_meV": 39, "huang_rhys_factor": 17.1, "classical_barrier_to_nonradiative_capture_eV": 0.05, "emission_peak_if_radiative_eV": null, "emission_width_at_300_K_eV": null}}, "ground_state": {"method": "r²SCAN", "program": "our DFT code", "energy_above_hull_meV_per_atom": 15, "magnetic_order": "none"}, "notes_on_the_results": {"notes": ["Charges from +2 to 0 were calculated, in a supercell of 128 atoms whose images lie 10.9 Å apart. There, at one mean-value k-point, away from Γ, VASP relaxed eight defect structures with PBEsol, and then, with r²SCAN, the best at each charge that the defect held. A relaxation stops, often at its first step in the second functional, once it is predicted to gain under 4 meV more in the first or 8 meV in the second, and that gain is counted. One that runs out of steps may have up to 50 meV left. The size correction (after Kumagai and Oba) uses a static permittivity of 13.2 to 16.0 by axis. Of two sites it is on the one that is lowest at a charge of +2, by 0.77 eV in PBEsol. Its other charges were started only there, and on another site its levels may differ.", "Aligned by the mean electrostatic potential, HSE06's valence-band top lies 0.69 eV below r²SCAN's, and its conduction-band bottom 0.18 eV above r²SCAN's, whose gap is 1.19 eV with the supercell's settings. Unless it is said below, a deep level stays put while those edges move, so its depth changes by that edge's shift.", "At a charge of +2, its 2 nearest Ga (at first 1.96 Å away) move about 0.25 Å outwards. At a charge of +1, with one unpaired electron and 54% of the atoms' spin on two Ga and four O, its 2 nearest Ga (at first 1.96 Å away) move about 0.1 Å outwards. At a charge of 0, its 2 nearest Ga (at first 1.96 Å away) move about 0.1 Å inwards.", "These energies put the crystal 15 meV per atom above its competing phases of other formulas, which is within the functional's error, so it is taken as level with them, which narrows the chemical potentials' range or fixes them.", "At a charge of +1 the defect can capture an electron from the conduction-band bottom, which frees 1.05 eV. The atoms then move, by 3.4 amu^½ Å in mass-weighted distance, and give 0.67 eV to phonons, so the emission peaks at 0.38 eV. Of that relaxation, 0.19 eV is the correction for the cell's size, mostly for the ions' polarisation beyond it. The motion and its forces are only those within the cell. By the forces that set off that motion, the phonons' mean energy is 39 meV, and so the Huang–Rhys factor is 17. That makes the band 0.38 eV wide at half its height in the cold, and 0.48 eV at 300 K. The two states' parabolas cross 0.05 eV up, which is the classical barrier to capture without light. Any error in HSE06's gap passes into these energies. Stiff modes rule the phonons' mean energy, so the Huang–Rhys factor is a lower bound. By these energies so much of what the capture frees goes to phonons that it would hardly give light, so its peak and width are only for information. In our tests in GaN, this method's emission peaks were 0.15 to 0.9 eV too low.", "No run was made at a negative charge, since the search stops where PBEsol shows no level of the defect's own for more electrons, so such a state isn't ruled out.", "The charge +1 is stable by only 0.04 eV, which is within this method's error, so it may not be stable at all."]}, "run_times": {"this_property": ["Our DFT code, r²SCAN single point (16 atoms, 36 k-points): 10 s on 4 vCPUs (AMD EPYC).", "Our DFT code, HSE06 single point (16 atoms, 98 k-points): 77 s on 16 vCPUs (AMD EPYC).", "Our DFT code, r²SCAN single point with band energies (16 atoms, 98 k-points, bands at 4 k-points): 14 s on 4 vCPUs (AMD EPYC).", "Our DFT code, r²SCAN DFPT Γ-point phonons, permittivity and Born charges with their ground state (16 atoms, 98 k-points, further k-points of its own for the field's response): 64 s on 16 vCPUs (AMD EPYC).", "pydefect, finite-size charge corrections, 8 runs: 2 to 3 s each on 4 vCPUs (AMD EPYC), summing to 21 s.", "Its runs, timed or not, include those on the perfect crystal, and any on an element, but not those behind its hull of competing phases."]}}